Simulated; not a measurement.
{"formula": "Ba2AmSnO6", "space_group": "Fm-3m", "property": "refractive index and optical absorption", "method": {"name": "r²SCAN by independent particles, moved to HSE06's gap, without excitons, local fields, phonons or spin–orbit coupling", "program": "dft", "known_error": "We have no test on magnets, and in our tests on 54 other crystals with direct gaps over 1.2 eV, it missed the refractive index measured below the gap by 3% on average."}, "notes": ["Spin–orbit coupling, which is left out, splits a partly filled f shell, and may change the gap and this spectrum markedly.", "The onsets share the error of HSE06's gap. We have no test on such magnets, and in our tests on four magnetic dioxides of actinides HSE06 missed the measured gap by 0.3 eV on average.", "Coordinates of k are in the reciprocal axes of the conventional cell.", "The remaining notes are on the crystal's structure and ground state.", "Nearly all the compounds of Am from which the hull is built are copies of like elements' compounds, so a missing competing phase is likelier than usual.", "A partly filled 5f shell has several states in r²SCAN, and a calculation can end in one that is up to 0.1 eV per atom above the lowest, with another gap and another ranking of the magnetic orders. In our tests against measurement, r²SCAN bound trivalent americium too weakly, by about 0.8 eV for each Am atom, and tetravalent by 0.4. So it can make americium divalent where it really isn't.", "r²SCAN puts the filled 5f levels of americium too high and the empty ones too low, so the real gap may be much wider than r²SCAN's, as it was by 1.5 to 2 eV in our tests of three dioxides.", "r²SCAN can choose the wrong magnetic order, or give one to a crystal that really has none."], "caution": "Some of these results are doubtful; see the notes after them.", "values": {"refractive_index_at_long_wavelengths": 2.12, "electronic_permittivity": 4.47, "refractive_index_at_589_nm": 2.27, "abbe_number": null, "onset_of_direct_absorption_at_1_per_μm_eV": 2.71, "onset_above_band_gap_eV": 0.32, "onset_of_direct_absorption_at_10_per_μm_eV": 2.73, "direct_absorption_at_589_nm_per_μm": 0, "efficiency_of_an_ideal_solar_cell_0.5_μm_thick_by_direct_absorption_percent": 7.3}, "structure": {"cell": {"a": 8.531}, "sites": [["Ba", "8c", 0.25, 0.25, 0.25], ["Am", "4a", 0, 0, 0], ["Sn", "4b", 0.5, 0.5, 0.5], ["O", "24e", 0.2578, 0, 0]], "relaxed_in": "r²SCAN", "starting_structure": "a guess, made by putting other elements into another crystal's structure, with its cell estimated from like compounds, by learned potentials and a fit to DFT's volumes"}, "ground_state": {"method": "r²SCAN", "program": "dft", "energy_above_hull_meV_per_atom": 0, "magnetic_order": "ferromagnetic"}, "notes_on_the_results": {"notes": ["Every transition is moved up by 1.81 eV, which makes the least direct gap 2.71 eV, as in HSE06. The band gap in HSE06 is 2.39 eV, and without phonons nothing is absorbed between the two.", "The transition across r²SCAN's least direct gap, at a point near k = (0.39, 0.39, 0), is weak: its Kane energy 2|p|²/m is 0.38 eV, as a mean over polarisations. No transition at that point up to 3.0 eV higher has a mean Kane energy of 1 eV. But absorption is strong just above that gap, so the transition across the least direct gap doesn't describe the edge.", "The polarisations' onsets lie close together: their spread, from where one reaches 1 per μm to where all do, is 0.07 eV.", "Up to 10 eV, the mean ε₂, smoothed by 0.1 eV, has peaks of 4.0 at 3.0 eV, 2.4 at 5.9 eV, 3.3 at 7.7 eV and 6.0 at 9.7 eV.", "The mean index rises by 0.2930 from 656 to 486 nm, for an Abbe number of 4.3, which doesn't count, since the crystal absorbs at or near those wavelengths.", "Sunlight (AM1.5G) offers 7.7 mA/cm² above the band gap of 2.39 eV, of which a film 500 nm thick on a mirror, with no reflection at its front, absorbs 3.9 by direct transitions. With only the radiative loss of a perfect absorber with that gap, a film's efficiency would be 7.3%. With so indirect a gap a real film also absorbs with a phonon's help, as silicon does, and could be far more efficient. That is as uncertain as the absorption near the edge.", "The shift exceeds the gap that it corrects, so the strength of the absorption near the edge is uncertain. Where that absorption is strong, the index is uncertain too, even at long wavelengths. In a magnet one shift for all transitions is crude, and those within an ion's own shell, which colour many such crystals, are missing. Its magnetic order, with its orbitals, has less symmetry than the given structure, and so adds to any difference between polarisations. Domains, or warmth, would average that part out. With Am, spin–orbit coupling could lower the edge by anything from almost nothing to about 1.2 eV, and no value from this spectrum is corrected for that. If p, d or f levels of Am form a band edge, spin–orbit coupling mixes them, which can brighten a weak or forbidden transition, though not one that parity forbids. r²SCAN misplaces the f levels of Am, so the transitions from or to them are unreliable.", "The order of its spins splits polarisations that the given structure makes alike, so the spread of the onsets is unsure, and the birefringence may owe something to that order.", "The remaining notes are on the crystal's structure and ground state.", "The ground state's moments on americium are the spins alone, without the orbital moments that spin–orbit coupling brings. The real moments on americium, and their order, may be quite different, or they may vanish.", "A distortion to a lower symmetry strains the crystal by up to 0.8% and shifts atoms by up to 0.04 Å, which is averaged out in the structure that is given."]}, "run_times": {"this_property": ["HSE06 single point with band energies, 2 runs (10 atoms, 75 k-points, bands at 5 k-points, spin-polarised): 96 s to 3.2 min each on 16 vCPUs.", "PBEsol+U single point, 2 runs (10 atoms, 16 k-points, spin-polarised): 7 to 13 s each on 4 vCPUs (Intel Xeon).", "PBEsol+U search for the lowest filling of the orbitals (10 atoms, 16 k-points, spin-polarised, light settings): 99 s on 4 vCPUs (Intel Xeon).", "r²SCAN single point with independent-particle optics, 2 runs (10 atoms, 6×6×6 k-mesh, spin-polarised): 41 s (1 k-point for the optics, 36 empty bands) and 11 min (55 empty bands, k·p interpolation between the k-points) on 4 vCPUs (Intel Xeon).", "Together these used 2.2 vCPU-hours."]}}